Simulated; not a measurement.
{"formula": "AgMg2InTe4", "space_group": "I-42m", "property": "point defect", "of": {"defect": "Li on Mg's site"}, "method": {"name": "HSE06 supercell at one k-point, with the atoms held where r²SCAN+rVV10 left them after a search in PBEsol, and corrected for its size", "program": "VASP 6.6.1, with our DFT code for the band gap and the permittivities, and pydefect 0.10.1 for the correction", "known_error": "Only two deep acceptors' levels were checked, which were 0.06 and 0.13 eV deeper than measured."}, "notes": ["Charges from +1 to −1 were calculated, in a supercell of 48 atoms whose images lie 12.1 Å apart. There, at one mean-value k-point, away from Γ, VASP relaxed eight defect structures with PBEsol, and then, with r²SCAN+rVV10, the best at each charge that the defect held. A relaxation stops, often at its first step in the second functional, once it is predicted to gain under 4 meV more in the first or 8 meV in the second, and that gain is counted. One that runs out of steps may have up to 50 meV left. The size correction (after Kumagai and Oba) uses a static permittivity of 8.8 to 9.1 by axis.", "Only the nearest neighbours are listed, so longer bonds may be left out.", "The remaining notes are on the crystal's structure and ground state.", "r²SCAN+rVV10 puts Cu's and Ag's filled d levels too high, so such a compound's gap is typically 0.6 to 1.1 eV too narrow, and can close.", "With spin–orbit coupling a gap in r²SCAN+rVV10 is usually too narrow, so it needn't be nearer the real one than the gap without."], "caution": "Some of these results are doubtful; see the notes after them.", "values": {"host_band_gap_eV": 2.06, "stable_charges": [0, -1], "transition_levels": [{"charges": "0/-1", "above_valence_band_eV": null, "below_conduction_band_eV": null}]}, "structure": {"cell": {"a": 6.484, "c": 12.718}, "sites": [["Ag", "2a", 0, 0, 0], ["Mg", "4d", 0, 0.5, 0.25], ["In", "2b", 0, 0, 0.5], ["Te", "8i", 0.2496, 0.2496, 0.1259]], "relaxed_in": "r²SCAN+rVV10", "starting_structure": "a calculated one from the Alexandria database"}, "ground_state": {"method": "r²SCAN+rVV10", "program": "our DFT code", "energy_above_hull_meV_per_atom": 9, "magnetic_order": "none"}, "notes_on_the_results": {"notes": ["VASP then ran HSE06 on two of the defect's structures and on the perfect cell, with the atoms held. Those are the states that were stable in r²SCAN or might become so, and the hybrid hasn't tested any other charge. The valence-band top is the perfect cell's highest level, moved by r²SCAN's step from its k-point to the true top, and the gap of 2.1 eV is HSE06's by our DFT code. These values leave out spin–orbit coupling, which narrows the ground state's gap by 0.22 eV.", "A carrier is widely spread in the hybrid. In so small a cell its exchange with itself and the size correction then make its level too deep, so that isn't settled. In our tests such acceptors came out 0.15 to 0.35 eV deeper than measured.", "As the Fermi level rises through the gap, the defect's charge goes from 0 to −1. (0/−1) isn't settled, and came out 0.25 eV above the valence-band top and 1.80 eV below the conduction-band bottom. No positive state was found to be stable in the gap.", "Counting from the valence-band top, the study from r²SCAN+rVV10's energies, in the same gap, has (0/−1) shallow, about 0.15 eV from the valence-band top by a hydrogen-like model.", "At a charge of −1, it has 4 Te at 2.71 Å, where Mg had 4 Te at 2.78 Å. At a charge of 0, with one unpaired electron, it has 4 Te at 2.71 Å, where Mg had 4 Te at 2.78 Å.", "At a charge of 0 a carrier has a wide orbital, which in so small a cell gains up to 0.08 eV too much by exchange with itself, so it may be bound that much less."]}, "run_times": {"this_property": ["Our DFT code, r²SCAN single point, 2 runs (8 atoms): 8 s (32 k-points) and 9 s (147 k-points) on 4 vCPUs.", "Our DFT code, r²SCAN single point with band energies, 3 runs (8 atoms): from 5 s (32 k-points, bands at 3 k-points) to 9 s (32 k-points, bands at 39 k-points) on 4 vCPUs, summing to 22 s.", "Our DFT code, HSE06 single point with band energies (8 atoms, 32 k-points, bands at 1 k-point): 38 s on 16 vCPUs (AMD EPYC).", "Our DFT code, r²SCAN DFPT Γ-point phonons, permittivity and Born charges with their ground state (8 atoms, 75 k-points, 7×7×7 k-mesh for the density and further k-points of its own for the field's response): 67 s on 16 vCPUs (AMD EPYC).", "pydefect, finite-size charge corrections, 8 runs: 2 to 3 s each on 4 vCPUs, summing to 19 s.", "Its runs, timed or not, include those on the perfect crystal, and the semilocal search for the defect's structures."]}}